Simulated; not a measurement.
{"formula": "Ba2ZnWO6", "space_group": "Fm-3m", "property": "the electronic and static permittivities, Born charges and optical vibrations at Γ", "method": {"name": "the dielectric response, starting from the crystal as relaxed in LDA", "program": "our DFT code", "run_in": "LDA", "as_run": ["Our DFT code calculated the response to a field and the vibrations at Γ by perturbation theory in LDA, for the relaxed crystal."], "by_quantity": ["birefringence: LDA, of the electrons alone, at long wavelengths; in size", "refractive index: LDA, of the electrons alone, at long wavelengths"], "in_general": "Perturbation theory gives the electronic permittivity and, except in most magnets, the Born charges. Where it can't take the ground state's functional, another stands in. Harmonic vibrations give the ions' part. Against measurements, r²SCAN's electronic permittivity was typically 5% off (HSE06's 2%), at worst 31% high or 66% low, and the top frequency 3%. Across 120 crystals, r²SCAN's static permittivity was typically 4% off below 20, and 21% above. Our DFT code gives the electrons' response and force constants. A repeat uses VASP. Our own scripts take slopes where runs give only forces or Berry phases, impose symmetry and sum rules, find the modes, and apply Gonze and Lee's formulas."}, "notes": ["Our DFT code calculated the response to a field and the vibrations at Γ by perturbation theory in LDA, for the relaxed crystal."], "values": {"electronic_permittivity": 5.02, "static_permittivity": 29.6, "refractive_index": 2.24, "birefringence": 0, "lowest_optical_vibration_at_Γ_in_cm⁻¹": 113, "highest_vibration_at_Γ_without_the_longitudinal_shift_in_cm⁻¹": 829, "highest_vibration_at_Γ_with_the_longitudinal_shift_in_cm⁻¹": 829}, "structure": {"cell": {"a": 7.996}, "sites": [["Ba", "8c", 0.25, 0.25, 0.25], ["Zn", "4a", 0, 0, 0], ["W", "4b", 0.5, 0.5, 0.5], ["O", "24e", 0.2607, 0, 0]], "relaxed_in": "LDA", "starting_structure": "a calculated one from the Materials Project"}, "notes_on_the_results": {"notes": ["Electronic permittivity ε∞, with the ions held: 5.02. Well below the gap and above the vibrations, the mean gives a refractive index of 2.240.", "Born charges in e, as means over directions: Ba +2.86, Zn +3.16, W +7.06, O −2.66 (principal values −4.09, −1.94 and −1.94).", "Static permittivity, with the ions free and the cell held: 29.6. Of the 24.6 that the ions add to the mean, 12.1 comes from the vibration at 168 cm⁻¹ (kinetic energy 76% Zn and 21% O), 5.75 from that at 132 cm⁻¹ (56% Ba, 23% W and 14% O) and 5.39 from that at 293 cm⁻¹ (53% O and 41% W). The polar vibrations' mean frequency, weighted by what each adds and taken over inverse squares, is 173 cm⁻¹.", "Optical vibrations at Γ, without the longitudinal shift, in cm⁻¹: 113 (×3), 121 (×3), 132* (×3), 168* (×3), 245 (×3), 293* (×3), 420 (×3), 568 (×2), 599* (×3), 829. Those marked * are infrared-active. The lowest one's kinetic energy is 100% O, and the highest one's 100% O. With the field that a long polar wave brings, the polar vibrations reach 717 cm⁻¹ at most, so the highest frequency is still the 829 of one that isn't polar."]}, "run_times": {"this_calculation": ["Our DFT code, LDA DFPT Γ-point phonons, permittivity and Born charges with their ground state (10 atoms, 4×4×4 k-mesh, 4×4×4 k-mesh for the field's response in a reduced basis): 71 s on 4 vCPUs (AMD EPYC)."]}}